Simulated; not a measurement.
{"formula": "PbSe", "space_group": "Fm-3m", "property": "the electronic and static permittivities, Born charges and optical vibrations at Γ", "method": {"name": "the dielectric response, starting from the crystal as relaxed in revPBE+D3", "program": "our DFT code", "run_in": "revPBE+D3", "as_run": ["Our DFT code calculated the response to a field and the vibrations at Γ by perturbation theory in revPBE+D3, for the relaxed crystal. The k-mesh may be coarse for the vibrations. It wasn't refined further, since a small error in their forces would change the static permittivity by under 4%."], "by_quantity": ["birefringence: revPBE+D3, of the electrons alone, at long wavelengths; in size", "refractive index: revPBE+D3, of the electrons alone, at long wavelengths"], "in_general": "Perturbation theory gives the electronic permittivity and, except in most magnets, the Born charges. Where it can't take the ground state's functional, another stands in. Harmonic vibrations give the ions' part. Against measurements, r²SCAN's electronic permittivity was typically 5% off (HSE06's 2%), at worst 31% high or 66% low, and the top frequency 3%. Across 120 crystals, r²SCAN's static permittivity was typically 4% off below 20, and 21% above. Our DFT code gives the electrons' response and force constants. A repeat uses VASP. Our own scripts take slopes where runs give only forces or Berry phases, impose symmetry and sum rules, find the modes, and apply Gonze and Lee's formulas."}, "notes": ["Our DFT code calculated the response to a field and the vibrations at Γ by perturbation theory in revPBE+D3, for the relaxed crystal. The k-mesh may be coarse for the vibrations. It wasn't refined further, since a small error in their forces would change the static permittivity by under 4%."], "caution": "Some of these results are doubtful; see the notes after them.", "structure": {"cell": {"a": 6.11}, "sites": [["Pb", "4a", 0, 0, 0], ["Se", "4b", 0.5, 0.5, 0.5]], "relaxed_in": "revPBE+D3", "starting_structure": "a measured one from the Crystallography Open Database"}, "values": {"electronic_permittivity": 21.38, "static_permittivity": 117.6, "refractive_index": 4.624, "birefringence": 0, "lowest_optical_vibration_at_Γ_in_cm⁻¹": 60, "highest_vibration_at_Γ_without_the_longitudinal_shift_in_cm⁻¹": 60, "highest_vibration_at_Γ_with_the_longitudinal_shift_in_cm⁻¹": 142}, "notes_on_the_results": {"notes": ["Electronic permittivity ε∞, with the ions held: 21.38. Well below the gap and above the vibrations, the mean gives a refractive index of 4.624. In revPBE+D3, whose gaps are usually too narrow, the least direct gap is only 0.33 eV, and spin–orbit coupling is left out, so the index and the figures that follow from it may be far off.", "Born charges in e, as means over directions: Pb +4.83, Se −4.83.", "Static permittivity, with the ions free and the cell held: 118. The ions' part comes from the vibration at 60 cm⁻¹, whose kinetic energy is 72% Se and 28% Pb.", "Optical vibrations at Γ, without the longitudinal shift, in cm⁻¹: 60* (×3). Those marked * are infrared-active. With the field that a long polar wave brings, the highest frequency in any direction is 142 cm⁻¹."], "on_the_method": {"caveats": ["In revPBE+D3, whose gaps are usually too narrow, the least direct gap is only 0.33 eV, and spin–orbit coupling is left out, so the index and the figures that follow from it may be far off."]}}, "run_times": {"this_calculation": ["Our DFT code, revPBE+D3 DFPT Γ-point phonons, permittivity and Born charges with their ground state (2 atoms, 9×9×9 k-mesh, 12×12×12 non-uniform k-mesh for the field's response in a reduced basis): 25 s on 4 vCPUs (Intel Xeon)."]}}